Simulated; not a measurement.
{"formula": "YRuGeSi", "space_group": "P2_1/m", "property": "relaxed structure and formation energy", "method": {"name": "r²SCAN", "program": "dft", "known_error": "On alloys and other crystals with few anions or none in our tests, it missed measured formation enthalpies by 0.05 eV per atom and volumes by 1.5% on average. Its competing phases and elements may have used one too. Put on one zero, their energies agreed within 0.13 meV per atom in nine of ten, but about one magnetic run in fifty ended in another state."}, "notes": ["A learned potential took the relaxation's first steps, and DFT finished it. No distortion of lower symmetry was looked for, except any that an order of spins or orbitals brings, so the crystal may be unstable against one.", "The hull is built from a list of measured and predicted phases of these elements, in the same method. Most of those were relaxed by a learned potential and then loosely by DFT, which in a few left the potential's cell as it was.", "In our tests the cohesive energies of 22 transition metals missed by 0.4 eV per atom on average, and a compound carries its elements' errors in proportion.", "The states at the Fermi level are averaged over about 0.1 eV.", "Our list of phases has no other structure of this formula, so none was compared."], "structure": {"cell": {"a": 4.407, "b": 4.082, "c": 8.277, "beta": 101.05}, "sites": [["Y", "2e", 0.1048, 0.25, 0.2087], ["Ru", "2e", 0.3798, 0.25, 0.609], ["Ge", "2e", 0.4355, 0.25, 0.9045], ["Si", "2e", 0.8347, 0.25, 0.506]], "relaxed_in": "r²SCAN", "before_relaxation": {"source": "a guess, made by putting other elements into another crystal's structure, and relaxing or resizing it with learned potentials", "space_group": "P2_1/m", "cell": {"a": 4.416, "b": 4.061, "c": 8.259, "beta": 100.22}, "sites": [["Y", "2e", 0.1029, 0.25, 0.2052], ["Ru", "2e", 0.3731, 0.25, 0.6067], ["Ge", "2e", 0.4157, 0.25, 0.902], ["Si", "2e", 0.8324, 0.25, 0.5063]]}}, "values": {"formation_energy_eV_per_atom": -0.88, "energy_above_hull_meV_per_atom": 0, "cohesive_energy_eV_per_atom": 5.62, "band_gap_eV": 0.0, "states_at_fermi_level_per_eV_per_atom": 0.33, "unenhanced_sommerfeld_coefficient_mJ_per_K2_per_mol_of_atoms": 0.78, "density_g_per_cm3": 6.61, "volume_Å3_per_atom": 18.27, "magnetic_order": "none", "dimensions_of_bonding": 3, "is_polar": false, "nearest_neighbours_Å": {"Ru–Si": 2.32, "Ru–Ge": 2.41, "Y–Si": 2.93}, "neighbours": {"Y": "3 Si (1 at 2.93 and 2 at 3.09 Å), 6 Ge (5 at 3.14 and 1 at 3.49 Å) and 5 Ru (2 at 3.21, 1 at 3.30 and 2 at 3.50 Å) [1 more Si at 3.66 Å]", "Ru": "4 Si (1 at 2.32, 2 at 2.37 and 1 at 2.39 Å), 1 Ge at 2.41 Å, 2 Ru at 3.05 Å and 3 Y (2 at 3.21 and 1 at 3.30 Å)", "Ge": "1 Ru at 2.41 Å, 2 Ge at 2.58 Å and 6 Y (5 at 3.14 and 1 at 3.49 Å)", "Si": "4 Ru (1 at 2.32, 2 at 2.37 and 1 at 2.39 Å), 2 Si at 2.52 Å and 3 Y (1 at 2.93 and 2 at 3.09 Å) [1 more Y at 3.66 Å]"}, "shortest_distances_of_other_pairs_Å": {"Ge–Si": 3.81, "Y–Y": 3.97}, "lowest_mixture_of_other_formulas": [{"formula": "YRu2Si2", "space_group": "I4/mmm", "share_of_atoms": 0.625, "formation_energy_eV_per_atom": -0.97, "structure_is_from": "the Materials Project"}, {"formula": "Y3Ge5", "space_group": "Fdd2", "share_of_atoms": 0.333, "formation_energy_eV_per_atom": -0.774, "structure_is_from": "the Materials Project"}, {"formula": "Ge", "share_of_atoms": 0.042}], "energy_above_that_mixture_meV_per_atom": -16}, "notes_on_the_results": {"notes": ["The formation energy is relative to hcp Y (ferromagnetic in r²SCAN, unlike the real metal; the moments lower that metal by about 40 meV per Y atom), hcp Ru, diamond Ge and diamond Si.", "The relaxed crystal is itself among the listed phases, one built by analogy with a form of LaRuGeSi.", "No lower state came from starting with parallel or opposed spins."]}, "run_times": {"relaxation_and_ground_state": ["The learned potential PET-MAD, first guess at the structure, which DFT may not use (8 atoms): 11 s on 4 vCPUs (Intel Xeon).", "r²SCAN single point, 7 runs (8 atoms): from 13 s (240 k-points, light settings) to 28 s (224 k-points, spin-polarised, light settings) on 4 vCPUs (AMD EPYC), summing to 2.3 min.", "r²SCAN single point, 5 runs: from 13 s (8 atoms, 600 k-points) to 18 s (16 atoms, 120 k-points, spin-polarised, light settings) on 16 vCPUs (AMD EPYC), summing to 77 s.", "r²SCAN relaxation (8 atoms, 280 k-points, 7 steps): 18 s on 16 vCPUs (AMD EPYC).", "r²SCAN single point with band energies (8 atoms, 320 k-points, bands at 408 k-points): 13 s on 16 vCPUs (AMD EPYC).", "Together these used 39 vCPU-minutes."]}}